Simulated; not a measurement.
{"formula": "FrCu(SO4)2", "space_group": "P-1", "property": "band gap", "method": {"name": "HSE06, without phonons or spin–orbit coupling, but for the values that name the coupling", "program": "dft", "known_error": "In our one test on a compound with trivalent Cu, Ag or Au, the mixed-valent AgO, HSE06's gap was a few tenths of an eV narrower than the measured one, though it often overstates other metals' gaps between d levels."}, "notes": ["If this gap lies between the filled and the empty d levels of Cu, HSE06 may overstate it, since in pyrite it sets such levels over 1 eV farther apart than GW does (Zhang and Jiang, 2021, Front. Chem. 9, 747972).", "HSE06's band edges were sought on its k-mesh, at points where the ground state's bands lie at or near their edges, and where its own levels pointed to a narrower gap. So a place that symmetry doesn't fix is usually taken from those bands, and is only rough.", "The change that spin–orbit coupling makes to the gap is from HSE06 made self-consistent with it.", "Coordinates of k are in the reciprocal axes of the conventional cell.", "The remaining notes are on the crystal's structure and ground state.", "Nearly all the compounds of Fr from which the hull is built are copies of like elements' compounds, so a missing competing phase is likelier than usual.", "r²SCAN binds monovalent Cu in oxides too weakly against divalent Cu and the metal, by about 0.1 eV for each Cu atom in our test against measurement. So it makes Cu₂O unstable against CuO and Cu, though the real one is stable."], "caution": "The crystal's structure or ground state is in some doubt; see the notes after the results.", "structure": {"cell": {"a": 4.334, "b": 5.189, "c": 9.344, "alpha": 71.11, "beta": 85.46, "gamma": 69.74}, "sites": [["Fr", "1a", 0, 0, 0], ["Cu", "1g", 0, 0.5, 0.5], ["S", "2i", 0.409, 0.6661, 0.6889], ["O", "2i", 0.1976, 0.7176, 0.5548], ["O", "2i", 0.2458, 0.5334, 0.3277], ["O", "2i", 0.3062, 0.5069, 0.8317], ["O", "2i", 0.5927, 0.0501, 0.3192]], "relaxed_in": "r²SCAN", "starting_structure": "a guess, made by putting other elements into another crystal's structure, with its cell estimated from like compounds, by learned potentials and a fit to DFT's volumes"}, "values": {"band_gap_eV": 2.21, "gap_type": "indirect, but nearly direct", "valence_top_at": "near k = (0.17, 0.37, 0.03)", "conduction_bottom_at": "Γ", "least_direct_gap_eV": 2.24, "least_direct_gap_at": "near k = (0, 0.4, 0.73)", "band_gap_with_spin_orbit_eV": 2.21, "least_direct_gap_with_spin_orbit_eV": 2.24}, "ground_state": {"method": "r²SCAN", "program": "dft", "energy_above_hull_meV_per_atom": 31, "band_gap_eV": 1.16, "band_gap_with_spin_orbit_eV": 1.15, "magnetic_order": "none"}, "notes_on_the_results": {"notes": ["In hindsight, the test on AgO probably shows no error of HSE06's.", "The remaining notes are on the crystal's structure and ground state.", "The crystal's relaxation moved far from the starting structure."]}, "run_times": {"this_property": ["HSE06 single point with band energies, 2 runs (12 atoms): 13 s (24 k-points, bands at 2 k-points) and 37 s (90 k-points, bands at 6 k-points) on 16 vCPUs (Intel Xeon).", "HSE06+SOC single point with band energies (12 atoms, 24 k-points, bands at 2 k-points): 5.0 min on 32 vCPUs (Intel Xeon).", "Together these used 2.9 vCPU-hours."]}}